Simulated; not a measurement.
{"formula": "ZrTe2", "space_group": "P6_3mc", "property": "plasma frequency and Fermi velocity", "method": {"name": "r²SCAN+rVV10", "program": "The DFT code and BoltzTraP2 26.3.1", "known_error": "In our tests on 28 metals, its plasma frequencies missed the measured ones by 13% in the median and were mostly too high, most of all in the magnets Fe and FeSn, at 1.7 and 2.6 times the measured."}, "notes": ["BoltzTraP2 interpolated the bands from 1600 irreducible k-points. The sums over the Fermi surface are at 300 K, without spin–orbit coupling. The plasma frequency is Drude's, unscreened. All electrons are taken to have one mean free path λ, which isn't calculated. Correlations that make electrons heavier are left out."], "values": {"plasma_frequency_eV": 1.51, "rms_fermi_velocity_1e5_m_per_s": 3.36, "resistivity_times_mean_free_path_1e-16_ohm_m2": 85.5, "lowest_plasma_frequency_eV": 0.32, "highest_plasma_frequency_eV": 1.84, "resistivity_times_mean_free_path_along_best_axis_1e-16_ohm_m2": 58.2, "resistivity_times_mean_free_path_along_worst_axis_1e-16_ohm_m2": null}, "structure": {"cell": {"a": 3.99, "c": 13.759}, "sites": [["Zr", "2b", "1/3", "2/3", 0], ["Te", "2a", 0, 0, 0.1291], ["Te", "2b", "1/3", "2/3", 0.3717]], "relaxed_in": "r²SCAN+rVV10", "starting_structure": "a calculated one from the Open Quantum Materials Database"}, "ground_state": {"method": "r²SCAN+rVV10", "program": "dft", "energy_above_hull_meV_per_atom": 9, "magnetic_order": "none"}, "notes_on_the_results": {"notes": ["The plasma frequency is 1.84 eV in the ab plane and 0.32 along c, with a root mean square of 1.51. On their own k-mesh, these sums have 0.25 states per eV and atom at the Fermi level.", "The resistivity times λ is 58.2 × 10⁻¹⁶ Ω m² in the ab plane and 1400 along c, with a harmonic mean of 85.5. A product of over 999 isn't given as a value, since it is only rough, and the k-mesh's noise can make it far too low.", "The remaining notes are on the crystal's structure and ground state.", "The crystal lies 9 meV per atom above another structure of this formula, one from the Materials Project in space group P-3m1.", "Spin–orbit coupling takes the ground state's density of states at the Fermi level from 0.22 to 0.29 per eV per atom."]}, "run_times": {"this_property": ["r²SCAN+rVV10 single point with band energies, 2 runs (6 atoms, 300 k-points): 27 s (bands at 57 k-points) and 36 s (bands at 99 k-points) on 4 vCPUs (AMD EPYC).", "r²SCAN+rVV10 single point with band energies, 7 runs (6 atoms, 300 k-points): from 15 s (bands at 320 k-points) to 42 s (bands at 1,600 k-points) on 16 vCPUs (AMD EPYC), summing to 2.5 min.", "BoltzTraP2, band interpolation and Boltzmann transport, 5 runs (6 atoms, 7 bands): from 5 s (57 irreducible k-points) to 27 s (1,600 irreducible k-points) on 4 vCPUs (AMD EPYC), summing to 52 s.", "Together these used 48 vCPU-minutes."]}}